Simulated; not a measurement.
{"material": "amorphous La₃₁Te₆₉ oxide", "nominal_atomic_percent": {"La": 10.9, "O": 64.85, "Te": 24.25}, "how_its_cells_were_made": "The learned potential PET-MAD-S 1.6 cooled 6 melts of about 99 atoms (starting temperature 3300 to 3700 K) at 73 to 82 K/ps, with its pressure corrected to DFT's, to 45% of their starting temperature, and then to 300 K in a few ps. VASP, in r²SCAN+rVV10 without spin, then relaxed each glass's atoms and volume at 0 K. Springs kept the hot anions from pairing. So fast a quench leaves more disorder than a real glass has, and the composition may really crystallise or unmix.", "cells": 6, "density": {"method": "The volume that VASP's r²SCAN+rVV10 gave after the learned potential's quench.", "known_error": "It was 4% from the measured density (root mean square) in 45 oxide glasses and dense films.", "g_per_cm3": 5.63}, "thermal_conductivity": {"method": "Calculated by the harmonic theory of Allen and Feldman, in r²SCAN+rVV10 without spin, by our plane-wave PAW DFT code. That relaxed each cell's atoms again at its volume, to 0.003 eV/Å, and found its force constants by perturbation theory, at 500 eV and Γ. They were interpolated to 4×4×4 wavevectors, with the long-ranged forces of the Born charges. A mode's diffusivity sums its couplings to the others by the heat flux, and we gave that sum's delta function a Gaussian's standard deviation of 0.8 to 0.87 meV, which is four spacings of the lower half of the modes. The modes have Bose–Einstein statistics, and the structure is frozen at every temperature. Anharmonicity, the long free paths of sound waves, any electrons' heat and a film's interfaces are left out.", "known_error": "It usually reads low, and it failed its check on films. For about 55 bulk oxide glasses at room temperature, it gave a median 0.8 of the measured value, and 0.65 to 1.1 for eight in ten. About a quarter of those were measured as diffusivities, which we multiplied by our own heat capacities. For 19 oxide and nitride films the median was 0.8 too, but that range was 0.5 to 1.6, and it predicted the changes between one laboratory's films no better than assuming none. In–Zn and In–Ga–Zn oxides read 0.45 to 0.75, and no oxide of Hf or Zr could be checked. Other temperatures are nearly unchecked, and the cold values can be much lower still, as Si₃N₄'s was at 100 K.", "numerical_tests": "In tests on three to fourteen oxide cells each, other k-points, a higher cutoff or HSE06 moved the value at 300 K by under 2%. Twice the atoms moved Al₂O₃'s by 2%, and SiO₂'s by −1 ± 8%. VASP's force constants, with our own sum, agreed within 3% in two cells.", "cautions": ["Some of these results are doubtful; see the notes after them."], "at_300_k_w_per_m_k": 0.487, "its_standard_error_over_the_cells": 0.01, "by_cell_at_300_k_w_per_m_k": {"1": 0.455, "2": 0.482, "3": 0.513, "4": 0.452, "5": 0.518, "6": 0.502}, "thermal_diffusivity_at_300_k_mm2_per_s": 0.245, "by_temperature_w_per_m_k": {"100 K": 0.304, "150 K": 0.379, "200 K": 0.428, "250 K": 0.462, "300 K": 0.487, "400 K": 0.518, "500 K": 0.535, "600 K": 0.546}, "notes_on_the_results": {"cautions": ["In cells 1, 2 and 5, some interpolated modes away from Γ are imaginary, and are left out."]}}, "minimum_thermal_conductivity": {"method": "Cahill and Pohl's formula, for comparison, with the speeds of sound from Voigt's averages of VASP's r²SCAN+rVV10 elastic constants. For those a learned potential proposed how the ions follow a strain.", "known_error": "For about 75 oxides and nitrides, the value at 300 K was a median 1.0 times the measured one, and 0.7 to 1.6 for eight in ten. Such cells' Young's moduli average about a fifth under the measured ones, so the speeds are probably a tenth low.", "longitudinal_and_transverse_speeds_km_per_s": [3.27, 1.8], "at_300_k_w_per_m_k": 0.56, "at_high_temperature_w_per_m_k": 0.59}, "thermodynamics": {"method": "Our harmonic sums over the same r²SCAN+rVV10 modes of our DFT code, at constant volume.", "known_error": "They weren't checked against measurements. They leave out anharmonicity, expansion, the glass transition and the configurational entropy.", "heat_capacity_j_per_g_k": {"100 K": 0.186, "150 K": 0.25, "200 K": 0.296, "250 K": 0.329, "300 K": 0.353, "400 K": 0.385, "500 K": 0.402, "600 K": 0.413}, "vibrational_entropy_at_300_k_j_per_k_and_mole_of_atoms": 25.5, "zero_point_energy_mev_per_atom": 58.3}, "vibrations": {"method": "Our sums over the same harmonic r²SCAN+rVV10 modes and Allen–Feldman diffusivities of our DFT code, with the cells pooled. A participation ratio is 1 where all atoms share a mode's energy equally.", "known_error": "They weren't checked against measurements. In four cells of various glasses, VASP's wavenumbers agreed within about 5 cm⁻¹ (root mean square). So small a cell describes the lowest band poorly, and overstates a localised mode's participation ratio.", "columns": ["per cent of the modes", "their mean diffusivity in mm²/s", "per cent of the conductivity at 300 K", "their mean participation ratio at Γ", "per cent of the infrared intensity at Γ, by the Born charges of every cell"], "by_wavenumber_per_cm": {"0 to 50": [5.2, 0.521, 13.7, 0.28, 0.5], "50 to 100": [12.5, 0.331, 21.0, 0.31, 2.0], "100 to 150": [12.5, 0.264, 16.4, 0.37, 4.3], "150 to 200": [11.1, 0.228, 12.2, 0.4, 6.3], "200 to 250": [8.5, 0.184, 7.2, 0.33, 7.2], "250 to 300": [7.2, 0.191, 6.1, 0.29, 8.4], "300 to 350": [7.4, 0.206, 6.4, 0.28, 11.5], "350 to 400": [6.4, 0.202, 5.1, 0.26, 6.7], "400 to 450": [4.5, 0.173, 2.8, 0.18, 4.5], "450 to 500": [2.8, 0.112, 1.1, 0.12, 3.4], "500 to 550": [1.2, 0.087, 0.3, 0.06, 2.5], "550 to 600": [2.4, 0.123, 0.8, 0.07, 8.1], "600 to 650": [4.3, 0.168, 1.8, 0.14, 14.0], "650 to 700": [4.7, 0.21, 2.3, 0.18, 10.2], "700 to 750": [4.6, 0.189, 1.8, 0.17, 5.7], "750 to 800": [3.8, 0.123, 0.9, 0.1, 4.1], "800 to 850": [0.8, 0.071, 0.1, 0.06, 0.4]}}, "dielectric_response": {"method": "Perturbation theory in r²SCAN+rVV10 by our DFT code, on a shifted 2×2×2 mesh, with the ions' part from the harmonic modes at Γ. One soft mode can dominate that part in a cell, so these are medians over every cell.", "known_error": "These weren't themselves checked against measurements. In 356 oxide cells both constants were a median 2% above those of a method in VASP, whose static constant erred by about 25% against measured oxides. That one was 1.6 to 1.8 times too high for five of nine films with much La or Zr, and only 0.4 to 0.6 of the four highest measured constants, those of Nb₂O₅, SrTa₂O₆, LaLuO₃ and a bismuth borate.", "electronic_dielectric_constant": 4.19, "static_dielectric_constant": 19.2, "mean_born_charges_e": {"La": 4.35, "O": -2.15, "Te": 3.79}}, "run_times": ["r²SCAN+rVV10 relaxation, perturbation theory with a field and Allen–Feldman sums in our DFT code, 6 runs (97 to 102 atoms): 726 to 858 s each on 16 vCPUs (AMD EPYC)."]}